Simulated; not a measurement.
{"formula": "SrCu2Au10", "space_group": "Fmmm", "property": "relaxed structure and formation energy", "method": {"name": "r²SCAN", "program": "dft", "known_error": "On alloys and other crystals with few anions or none in our tests, it missed measured formation enthalpies by 0.05 eV per atom and volumes by 1.5% on average. Its competing phases and elements may have used any of our builds. Put on one zero, their energies agreed within 0.13 meV per atom in nine of ten, but about one magnetic run in fifty ended in another state."}, "notes": ["A learned potential took the relaxation's first steps, and DFT finished it. No distortion of lower symmetry was looked for, except any that an order of spins or orbitals brings, so the crystal may be unstable against one.", "The values with spin–orbit coupling rest on a further run, with no atom moved. All the others leave it out.", "The hull is built from a list of measured and predicted phases of these elements, in the same method. Most of those were relaxed by a learned potential and then loosely by DFT, which in a few left the potential's cell as it was.", "In our tests the cohesive energies of 22 transition metals missed by 0.4 eV per atom on average, and a compound carries its elements' errors in proportion.", "The states at the Fermi level are averaged over about 0.1 eV.", "A label such as Au1 counts that element's sites, in the structure's order.", "The formation energy is relative to fcc Sr (ferromagnetic in r²SCAN, unlike the real metal; the moments lower that metal by about 8 meV per Sr atom), fcc Cu and fcc Au.", "Our list of phases has no other structure of this formula, so none was compared."], "values": {"formation_energy_eV_per_atom": -0.23, "energy_above_hull_meV_per_atom": 14, "cohesive_energy_eV_per_atom": 3.6, "band_gap_eV": 0.0, "states_at_fermi_level_per_eV_per_atom": 0.24, "unenhanced_sommerfeld_coefficient_mJ_per_K2_per_mol_of_atoms": 0.56, "density_g_per_cm3": 15.27, "volume_Å3_per_atom": 18.27, "magnetic_order": "none", "formation_energy_with_spin_orbit_eV_per_atom": -0.229, "band_gap_with_spin_orbit_eV": 0.0, "states_at_fermi_level_with_spin_orbit_per_eV_per_atom": 0.24, "dimensions_of_bonding": 3, "is_polar": false, "nearest_neighbours_Å": {"Cu–Au": 2.65, "Au–Au": 2.72, "Sr–Au": 3.22}, "neighbours": {"Sr": "16 Au (4 at 3.22, 8 at 3.41 and 4 at 3.57 Å) and 4 Cu at 3.58 Å", "Cu": "8 Au (4 at 2.65 and 4 at 2.74 Å), 2 Cu at 2.72 Å and 2 Sr at 3.58 Å [icosahedron]", "Au1": "10 Au (2 at 2.72, 4 at 2.79 and 4 at 2.95 Å) and 2 Sr at 3.57 Å [icosahedron]", "Au2": "2 Cu at 2.65 Å, 8 Au at 2.79 to 3.14 Å and 2 Sr at 3.41 Å [distorted icosahedron]", "Au3": "2 Cu at 2.74 Å, 11 Au at 2.84 to 3.52 Å and 1 Sr at 3.22 Å"}, "lowest_mixture_of_other_formulas": [{"formula": "CuAu2", "space_group": "I4/mmm", "share_of_atoms": 0.462, "formation_energy_eV_per_atom": -0.046, "structure_is_from": "Alexandria"}, {"formula": "SrAu5", "space_group": "P6/mmm", "share_of_atoms": 0.462, "formation_energy_eV_per_atom": -0.482, "structure_is_from": "the Materials Project"}, {"formula": "Au", "share_of_atoms": 0.077}], "energy_above_that_mixture_meV_per_atom": 14}, "structure": {"cell": {"a": 5.433, "b": 13.206, "c": 13.239}, "sites": [["Sr", "4a", 0, 0, 0], ["Cu", "8d", 0.25, 0, 0.25], ["Au", "8e", 0.25, 0.25, 0], ["Au", "16m", 0, 0.1057, 0.3852], ["Au", "16m", 0, 0.1651, 0.179]], "relaxed_in": "r²SCAN", "before_relaxation": {"source": "a calculated one from the Alexandria database", "space_group": "Fmmm", "cell": {"a": 5.443, "b": 13.429, "c": 13.483}, "sites": [["Sr", "4a", 0, 0, 0], ["Cu", "8d", 0.25, 0, 0.25], ["Au", "8e", 0.25, 0.25, 0], ["Au", "16m", 0, 0.1055, 0.3853], ["Au", "16m", 0, 0.1661, 0.1796]]}}, "notes_on_the_results": {"notes": ["The relaxed crystal is itself among the listed phases, one from Alexandria.", "No lower state came from starting with parallel spins."]}, "run_times": {"relaxation_and_ground_state": ["The learned potential PET-MAD, first guess at the structure, which DFT may not use (13 atoms): 8 s on 4 vCPUs (AMD EPYC).", "r²SCAN single point, 2 runs (13 atoms): 18 s (160 k-points, light settings) and 20 s (45 k-points, spin-polarised) on 4 vCPUs (Intel Xeon).", "r²SCAN single point, 3 runs (13 atoms): from 5 s (160 k-points, spin-polarised, light settings) to 17 s (360 k-points) on 16 vCPUs, summing to 36 s.", "r²SCAN relaxation (13 atoms, 160 k-points, 6 steps): 7 s on 16 vCPUs (AMD EPYC).", "r²SCAN single point with band energies (13 atoms, 180 k-points, bands at 160 k-points): 31 s on 16 vCPUs (Intel Xeon).", "r²SCAN single point with density of states (13 atoms, 81 k-points, 648-point k-mesh for the density of states): 16 s on 16 vCPUs (Intel Xeon).", "r²SCAN+SOC single point with density of states (13 atoms, 81 k-points, 648-point k-mesh for the density of states): 69 s on 16 vCPUs (Intel Xeon).", "Together these used 45 vCPU-minutes."]}}